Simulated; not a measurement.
{"formula": "In6SnBr8", "space_group": "R-3", "property": "Bader charges", "method": {"name": "r²SCAN+rVV10, with Bader's analysis of the density", "program": "our DFT code", "known_error": "In our tests on over 100 crystals, our DFT code's and VASP's mean charges of an element differed by 0.01 e in the median, and by about 0.3 e at most, in perchlorates, where our DFT code's match a calculation with all the electrons."}, "notes": ["A Bader charge is not an oxidation state: in a salt it's usually smaller, and in an alloy it also counts how the atoms share the space.", "Our own script averages the atoms' charges, and gives any maximum of the density on a bond between two like atoms of a non-metal or metalloid to those atoms.", "The values leave out spin–orbit coupling.", "The remaining notes are on the crystal's structure and ground state.", "The gap of a halide in r²SCAN+rVV10 is typically 25 to 35% too narrow, by our tests."], "structure": {"cell": {"a": 9.854, "c": 18.623}, "sites": [["In", "18f", 0.0204, 0.403, 0.9215], ["Sn", "3a", 0, 0, 0], ["Br", "6c", 0, 0, 0.3034], ["Br", "18f", 0.0083, 0.7583, 0.9102]], "relaxed_in": "r²SCAN+rVV10", "starting_structure": "a calculated one from the Alexandria database"}, "values": {"mean_charges_e": {"In": 0.71, "Sn": 1.16, "Br": -0.68}, "mean_basin_volumes_Å3": {"In": 31.2, "Sn": 22.2, "Br": 37.4}}, "ground_state": {"method": "r²SCAN+rVV10", "program": "our DFT code", "energy_above_hull_meV_per_atom": 60, "magnetic_order": "none"}, "notes_on_the_results": {"notes": ["The basins leave out 3% of the cell, where the density is under 0.001 electrons per bohr³."]}, "run_times": {"this_property": ["Our DFT code, r²SCAN+rVV10 single point with Bader charges (15 atoms, 80 k-points): 6 s on 16 vCPUs (AMD EPYC)."]}}